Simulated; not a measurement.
{"formula": "Ba3ZnON2", "space_group": "P4/mmm", "property": "point defect", "of": {"defect": "Zn vacancy"}, "method": {"name": "DD-RSH-CAM supercell at one k-point, with the atoms held where r²SCAN left them after a search in PBEsol, and corrected for its size", "program": "VASP 6.6.1, with our DFT code for the band gap and the permittivities, and pydefect 0.10.1 for the correction"}, "notes": ["Charges from +4 to −2 were calculated, in a supercell of 56 atoms whose images lie 11.6 Å apart. There, at one mean-value k-point, away from Γ, VASP relaxed 32 defect structures with PBEsol, and then, with r²SCAN, the best at each charge that the defect held. A relaxation stops, often at its first step in the second functional, once it is predicted to gain under 4 meV more in the first or 8 meV in the second, and that gain is counted. One that runs out of steps may have up to 50 meV left. The size correction (after Kumagai and Oba) uses a static permittivity of 53 to 56 by axis."], "caution": "Some of these results are doubtful; see the notes after them.", "structure": {"cell": {"a": 4.107, "c": 9.167}, "sites": [["Ba", "1a", 0, 0, 0], ["Ba", "2h", 0.5, 0.5, 0.2818], ["Zn", "1b", 0, 0, 0.5], ["O", "1c", 0.5, 0.5, 0], ["N", "2g", 0, 0, 0.3011]], "relaxed_in": "r²SCAN", "starting_structure": "a calculated one from the Materials Project"}, "values": {"stable_charges": null, "transition_levels": null}, "ground_state": {"method": "r²SCAN", "program": "our DFT code", "energy_above_hull_meV_per_atom": 9, "magnetic_order": "none"}, "notes_on_the_results": {"notes": ["VASP then ran DD-RSH-CAM on seven of the defect's structures and on the perfect cell, with the atoms held. Those are the states that were stable in r²SCAN or might become so, and the hybrid hasn't tested any other charge. The valence-band top is the perfect cell's highest level, moved by r²SCAN's step from its k-point to the true top, and the gap of 1.8 eV is DD-RSH-CAM's by our DFT code. DD-RSH-CAM's share of exact exchange falls from 100% at short range to 17% at long range, which is the inverse of the crystal's electronic permittivity, and is half way between at 0.4 Å.", "Its levels in DD-RSH-CAM aren't settled, since at a charge of +1 a carrier has a wide orbital, which in so small a cell gains up to 0.3 eV too much by exchange with itself.", "Counting from the valence-band top, the study from r²SCAN's energies, in HSE06's gap of 1.3 eV, has (+4/+3) at 0.13 eV; (+3/+2) at 0.47 eV; (+2/0) unsettled at 1.20 eV. That puts (+4/+3) 1.16 eV and (+3/+2) 0.82 eV below HSE06's conduction-band bottom. Not all of that study's levels are settled.", "These further numbers aren't settled. By DD-RSH-CAM's own states, at +4, +3, +2, +1, 0, −1 and −2, (+4/+3) lies 0.10 eV above the valence-band top, (+3/+2) lies 0.81 eV below the conduction-band bottom and (+2/+1) lies 0.03 eV below the conduction-band bottom. The energy of so spread an electron depends on the cell. At its one k-point, the perfect crystal's lowest empty level lies 0.36 eV above the conduction-band bottom, and the electron gains up to 0.29 eV by exchange with itself.", "The remaining notes are on the crystal's structure and ground state.", "At its size, the gap in r²SCAN is typically 20 to 40% too narrow, by our tests, and can be under half the real one."], "on_the_method": {"known_error": "This sort of defect wasn't checked systematically, but donors' levels deeper than 0.1 eV were 0.4 eV from measured ones on average, and anion vacancies' 0.2 eV."}}, "run_times": {"this_property": ["Our DFT code, r²SCAN DFPT permittivity and Born charges with their ground state (7 atoms, 256 k-points, further k-points of its own for the field's response): 26 s on 16 vCPUs (AMD EPYC).", "Our DFT code, RPA@r²SCAN dielectric matrix at one q-point with its ground state (7 atoms, 4 k-points, 645 empty bands, 150 eV screening cutoff): 11 s on 16 vCPUs (Intel Xeon).", "Our DFT code, DD-RSH-CAM single point (7 atoms, 147 k-points): 44 s on 16 vCPUs (Intel Xeon).", "Our DFT code, DD-RSH-CAM's screened stand-in single point with band energies (7 atoms, 147 k-points, bands at 2 k-points): 76 s on 16 vCPUs (Intel Xeon).", "Our DFT code, r²SCAN single point (7 atoms, 64 k-points): 7 s on 4 vCPUs (Intel Xeon).", "Our DFT code, HSE06 single point with band energies (7 atoms, 147 k-points, bands at 2 k-points): 57 s on 16 vCPUs (Intel Xeon).", "Our DFT code, r²SCAN single point with band energies (7 atoms, 128 k-points, bands at 4 k-points): 9 s on 4 vCPUs (Intel Xeon).", "Our DFT code, r²SCAN DFPT Γ-point phonons, permittivity and Born charges with their ground state (7 atoms, 256 k-points, further k-points of its own for the field's response): 50 s on 16 vCPUs (AMD EPYC).", "Our DFT code, r²SCAN DFPT Γ-point phonons with their ground state (7 atoms, 968 k-points): 51 s on 16 vCPUs (AMD EPYC).", "pydefect, finite-size charge corrections, 42 runs: 2 to 4 s each on 4 vCPUs, summing to 1.7 min.", "Its runs, timed or not, include those on the perfect crystal, and the semilocal search for the defect's structures."]}}